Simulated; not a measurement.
{"property": "binding energies and charge levels of a defect pair", "host": "wurtzite AlN", "formula": "AlN", "space_group": "P6_3mc", "defect": "B on a site of Al next to Ca on a site of Al", "symbol": "B_Al–Ca_Al", "method": "The defects' values and the gaps are calculated by DFT, and not measured. The main ones are the hybrid HSE06's, with PBE0's and r²SCAN's beside them where those were obtained. The program is the DFT code, a plane-wave PAW code, at 420 eV, with one mean-value k-point in each supercell. In every functional the cell is held at r²SCAN's lattice, and the host's sites and the distances between them are r²SCAN's. At each charge r²SCAN relaxed many starts in the small cell (sites, bonds made or broken, spins and random moves), and the best of those in the main cell. HSE06 then relaxed the best few at the charges that might be stable, with further starts where a carrier might settle on one atom. PBE0, whose gap is wider, relaxed HSE06's lowest states again. Charged cells have Kumagai and Oba's correction (Phys. Rev. B 89, 195205), by our own code, with the static permittivity. Band edges are the perfect crystal's in the same functional, a hybrid's from a coarse mesh plus r²SCAN's change to a fine one, and they aren't shifted to the measured gap. As a check of the size, r²SCAN's lowest structures were relaxed again in the large cell. There is no spin–orbit coupling, dispersion term or vibrational energy. Each run's spin is collinear and fixed. Open shells with no net spin were tried only on dangling bonds in a covalent crystal, or where some moments had turned over by themselves. Holes on separate anions were mostly tried only with parallel spins, so their net spin is undecided.", "known_error": "Against 60 measured levels of pairs, most of them in Si and none a deep one in an oxide, this method's HSE06 missed by 0.09 eV on average and by at most 0.42, so close levels or spins may be in the wrong order, and 14 of the 60 came out metastable or at or beyond a band's edge. Against 18 measured binding energies HSE06 missed by 0.21 eV on average and by at most 0.74, nearly always binding too strongly. Other functionals' values weren't checked against measurements. Levels in wide-gap oxides and nitrides are probably less sure, since they move with the share of exact exchange. The large cell moved about 95% of r²SCAN's levels and bindings by 0.09 eV or less, though it tends to move a layered host's further. Searching 61 defects again, with three times the random moves, found a lower state in HSE06 for 5 of them, by 0.2 to 0.5 eV, and at 7 of 183 stable charges.", "definitions": "The two parts are nearest neighbours of their kinds of site, and an interstitial lies beside its partner or on an atom beside it. A binding energy is the separate parts' energy less the pair's, so it's positive where they attract. At a fixed charge the parts share it in the cheapest way that their counted states allow, which may leave a hole (h⁺) or an electron (e⁻) to the crystal. At a given Fermi level each has its own stable charge, and electrons come and go at that level. A neutral defect is the lowest of its neutral state and its charged ones with their carriers given to the crystal, at the band's edge or self-trapped. Each charge has the lowest sites, shape and spin that were found for it, so a level may join states on unlike sites. Levels are thermodynamic. Stable charges, structures and unlabelled values are HSE06's. A level at or just beyond an edge is of a localised state, and may lie inside the real gap, above all where HSE06's is too narrow. Another functional's values are for the same charges, from its own valence band, and may lie outside its own gap. They're left out where no such state was obtained in it, or its lowest isn't counted. A state isn't counted if a carrier has over 30% of its weight spread on the far half of the atoms, so shallow, hydrogen-like levels are missing, and such a donor or acceptor shows as charged across the gap. Nor is one in which the host breaks down at an extreme charge, by joining its anions with more holes than the parts bring or by further atoms leaving their sites, though most that have a milder charge's shape do count, as do most pairs with v_O at +2. Such states weren't searched in full. A state's energy is its cell's less the perfect cell's, with its electrons exchanged at the valence band's top and no reservoir for its atoms. Its nearest atoms are in Å from its middle. An atom's moment is the spin in its share of the cell, which can be a neighbour's dangling bond's. A small v is a vacancy.", "notes_with_values_in_HSE06_unless_they_name_another_method": [], "band_gap_eV": {"HSE06": 5.6, "PBE0": 6.32, "r2SCAN": 4.88}, "binding_energies": {"at_fixed_charge": [{"reaction": "B_Al(+1) + Ca_Al(0) → B_Al–Ca_Al(+1)", "binding_eV": {"HSE06": 0.85, "PBE0": 0.84, "r2SCAN": 0.86, "r2SCAN_in_the_large_cell": 0.85}}, {"reaction": "B_Al(0) + Ca_Al(0) → B_Al–Ca_Al(0)", "binding_eV": {"HSE06": 0.9, "PBE0": 0.91, "r2SCAN": 0.84, "r2SCAN_in_the_large_cell": 0.83}}, {"reaction": "B_Al(0) + Ca_Al(-1) → B_Al–Ca_Al(-1)", "binding_eV": {"HSE06": 0.37, "PBE0": 0.38, "r2SCAN": 0.41, "r2SCAN_in_the_large_cell": 0.39}}], "by_fermi_level_in_HSE06": [{"fermi_level": "the valence band's top", "reaction": "B_Al(+1) + Ca_Al(+1) + e⁻ → B_Al–Ca_Al(+1)", "binding_eV": {"HSE06": 0.38}}, {"fermi_level": "mid-gap", "reaction": "B_Al(0) + Ca_Al(-1) → B_Al–Ca_Al(-1)", "binding_eV": {"HSE06": 0.37}}, {"fermi_level": "the conduction band's bottom", "reaction": "B_Al(0) + Ca_Al(-1) → B_Al–Ca_Al(-1)", "binding_eV": {"HSE06": 0.37}}], "between_neutral_defects_in_HSE06": {"binding_eV": {"HSE06": 0.9}, "with_their_carriers_in_the_crystal": []}, "further_apart_in_r2SCAN": {"charge": -1, "about": "Some pairings beyond nearest neighbours, on the nearest pair's kinds of site, each relaxed once at its spin, with no search. A negative energy means that it's bound more strongly.", "pairings": [{"sites_apart_Å": 4.37, "energy_above_the_nearest_pair_eV": {"r2SCAN": 0.42}}, {"sites_apart_Å": 4.37, "energy_above_the_nearest_pair_eV": {"r2SCAN": 0.43}}, {"sites_apart_Å": 4.37, "energy_above_the_nearest_pair_eV": {"r2SCAN": 0.44}}]}}, "stable_charges_in_HSE06": [1, 0, -1], "charge_transition_levels": [{"transition": "(+1/0)", "above_valence_band_eV": {"HSE06": 0.49, "PBE0": 0.86, "r2SCAN": 0.06, "r2SCAN_in_the_large_cell": 0.06}, "below_conduction_band_in_HSE06_eV": 5.11}, {"transition": "(0/-1)", "above_valence_band_eV": {"HSE06": 1.55, "PBE0": 1.93, "r2SCAN": 1.02, "r2SCAN_in_the_large_cell": 1.02}, "below_conduction_band_in_HSE06_eV": 4.05}], "parts_alone": {"B_Al": {"stable_charges_in_HSE06": [1, 0], "charge_transition_levels": [{"transition": "(+1/0)", "above_valence_band_eV": {"HSE06": 0.54, "PBE0": 0.92, "r2SCAN": 0.04, "r2SCAN_in_the_large_cell": 0.04}, "below_conduction_band_in_HSE06_eV": 5.06}]}, "Ca_Al": {"stable_charges_in_HSE06": [1, 0, -1], "charge_transition_levels": [{"transition": "(+1/0)", "above_valence_band_eV": {"HSE06": 0.46, "PBE0": 0.83, "r2SCAN": 0.04, "r2SCAN_in_the_large_cell": 0.06}, "below_conduction_band_in_HSE06_eV": 5.14}, {"transition": "(0/-1)", "above_valence_band_eV": {"HSE06": 1.03, "PBE0": 1.4, "r2SCAN": 0.59, "r2SCAN_in_the_large_cell": 0.57}, "below_conduction_band_in_HSE06_eV": 4.57}]}}, "states": [{"method": "HSE06", "charge": 3, "stable_for_fermi_levels_eV": null, "net_spin_μB": 4, "structure": "One B lies 0.63 Å from a 4-fold site of Al, with 3 N at 1.46 to 1.53 Å. One Ca lies on a 4-fold site of Al, with 5 N at 2.20 to 2.85 Å. Those two atoms are 3.17 Å apart. Its largest moments, in μB, are 0.83 on N, 0.72 on N, 0.72 on N, 0.71 on N and 0.15 on Ca.", "energy_eV": {"HSE06": -891.33}, "of_which_Kumagai_Oba_correction_eV": 1.807}, {"method": "HSE06", "charge": 2, "stable_for_fermi_levels_eV": null, "net_spin_μB": 3, "structure": "One B lies 0.64 Å from a 4-fold site of Al, with 3 N at 1.45 to 1.54 Å. One Ca lies on a 4-fold site of Al, with 5 N at 2.17 to 2.96 Å. Those two atoms are 3.19 Å apart. Its largest moments, in μB, are 0.83 on N, 0.72 on N, 0.72 on N and 0.10 on Ca.", "energy_eV": {"HSE06": -891.922}, "of_which_Kumagai_Oba_correction_eV": 0.825}, {"method": "HSE06", "charge": 1, "stable_for_fermi_levels_eV": [0.0, 0.49], "net_spin_μB": 2, "structure": "One B lies 0.64 Å from a 4-fold site of Al, with 3 N at 1.44 to 1.54 Å. One Ca lies on a 4-fold site of Al, with 5 N at 2.18 to 2.92 Å. Those two atoms are 3.17 Å apart. Its largest moments, in μB, are 0.82 on N and 0.74 on N.", "energy_eV": {"HSE06": -891.95}, "of_which_Kumagai_Oba_correction_eV": 0.228, "nearest_atoms": ["B 1.03 0.56 -1.07", "Ca -1.03 -0.56 1.07", "N 0.84 0.45 0.36", "N 1.93 -0.48 -1.75", "N 0.59 1.86 -1.75", "N -1.07 -2.69 0.62", "N -2.97 0.45 0.56", "N -1.07 -0.64 3.33", "Al 3.63 0.28 -1.21", "Al 2.11 2.96 -1.20", "N -1.32 -0.80 -1.82"], "next_state_found": {"method": "HSE06", "higher_by_eV": {"HSE06": 0.3}, "net_spin_μB": 2, "structure": "One B lies on a 4-fold site of Al, with 4 N at 1.62 to 1.68 Å. One Ca lies on a 4-fold site of Al, with 5 N at 2.18 to 2.82 Å. Those two atoms are 3.10 Å apart. Its largest moments, in μB, are 0.74 on N, 0.74 on N, 0.12 on N and 0.10 on Ca."}}, {"method": "HSE06", "charge": 0, "stable_for_fermi_levels_eV": [0.49, 1.55], "net_spin_μB": 1, "structure": "One B lies 0.65 Å from a 4-fold site of Al, with 3 N at 1.44 to 1.54 Å. One Ca lies on a 4-fold site of Al, with 4 N at 2.19 to 2.26 Å. Those two atoms are 3.18 Å apart. Its largest moments, in μB, are 0.82 on N.", "energy_eV": {"HSE06": -891.459}, "of_which_Kumagai_Oba_correction_eV": 0, "nearest_atoms": ["B 0.99 0.58 -1.10", "Ca -0.99 -0.58 1.10", "N 0.83 0.48 0.32", "N 0.55 1.88 -1.79", "N 1.89 -0.46 -1.79", "N -2.88 0.40 0.58", "N -1.11 -2.71 0.58", "N -1.10 -0.63 3.36", "Al 3.60 0.30 -1.23", "Al 2.06 2.98 -1.23", "N -1.37 -0.79 -1.87"], "next_state_found": {"method": "HSE06", "higher_by_eV": {"HSE06": 0.3}, "net_spin_μB": 1, "structure": "One B lies on a 4-fold site of Al, with 4 N at 1.61 to 1.66 Å. One Ca lies on a 4-fold site of Al, with 5 N at 2.17 to 2.88 Å. Those two atoms are 3.09 Å apart. Its largest moments, in μB, are 0.74 on N and 0.12 on N."}}, {"method": "HSE06", "charge": -1, "stable_for_fermi_levels_eV": [1.55, 5.6], "net_spin_μB": 0, "structure": "One B lies 0.57 Å from a 4-fold site of Al, with 3 N at 1.45 to 1.56 Å. One Ca lies on a 4-fold site of Al, with 5 N at 2.19 to 2.77 Å. Those two atoms are 3.05 Å apart.", "energy_eV": {"HSE06": -889.909}, "of_which_Kumagai_Oba_correction_eV": 0.172, "nearest_atoms": ["B 0.96 0.56 -1.05", "Ca -0.96 -0.56 1.05", "N 0.89 0.52 0.40", "N 1.94 -0.45 -1.72", "N 0.58 1.91 -1.72", "N -2.87 0.43 0.63", "N -1.08 -2.71 0.63", "N -1.06 -0.61 3.37", "N -1.19 -0.69 -1.71"], "next_state_found": {"method": "HSE06", "higher_by_eV": {"HSE06": 0.13}, "net_spin_μB": 0, "structure": "One B lies on a 4-fold site of Al, with 4 N at 1.56 to 1.76 Å. One Ca lies on a 4-fold site of Al, with 5 N at 2.18 to 2.93 Å. Those two atoms are 3.10 Å apart."}}, {"method": "HSE06", "charge": -2, "stable_for_fermi_levels_eV": null, "net_spin_μB": 1, "structure": "One B lies 0.87 Å from a 4-fold site of Al, with 3 N at 1.50 to 1.60 Å and 2 Al at 2.37 to 2.39 Å. One Ca lies 0.34 Å from a 4-fold site of Al, with 5 N at 2.19 to 2.74 Å. Those two atoms are 3.20 Å apart. Its largest moments, in μB, are 0.41 on B.", "energy_eV": {"HSE06": -883.817}, "of_which_Kumagai_Oba_correction_eV": 0.747}, {"method": "HSE06", "charge": -3, "stable_for_fermi_levels_eV": null, "net_spin_μB": 0, "structure": "One B lies between the sites, with 3 N at 1.55 to 1.68 Å and 2 Al at 2.14 to 2.15 Å. One Ca lies 0.36 Å from a 4-fold site of Al, with 5 N at 2.17 to 2.72 Å. A 4-fold site of Al is empty, 1.04 Å from the B and 2.74 Å from the Ca. Those two atoms are 3.30 Å apart.", "energy_eV": {"HSE06": -877.693}, "of_which_Kumagai_Oba_correction_eV": 1.724}], "search": {"charges_tried": [-3, -2, -1, 0, 1, 2, 3], "r2SCAN_relaxations_in_the_small_cell": 393, "r2SCAN_relaxations_in_the_main_cell": 47, "HSE06_relaxations": 38}, "host_crystal": {"lattice": "relaxed in r²SCAN", "primitive_cell_Å": ["3.1066 0.0000 0.0000", "-1.5533 2.6904 0.0000", "0.0000 0.0000 4.9785"], "atoms_Å": ["Al 0.0000 1.7936 0.0010", "Al 1.5533 0.8968 2.4902", "N 0.0000 1.7936 1.9008", "N 1.5533 0.8968 4.3900"], "static_permittivity_in_r2SCAN_xx_yy_zz": [7.7, 7.7, 9.1], "supercells": {"small": {"atoms": 72, "nearest_image_Å": 9.6}, "main": {"atoms": 160, "nearest_image_Å": 12.4, "matrix": [[-4, 0, 0], [1, -2, 2], [2, 5, 0]], "k_point": [0.188, 0.145, 0.25]}, "large": {"atoms": 320, "nearest_image_Å": 15.9}}}, "run_times": ["search of many r²SCAN relaxations, four at a time, in the small cell, 10 runs (72 atoms): 424 to 1,172 s each on 16 vCPUs (AMD EPYC).", "r²SCAN relaxation, in the main cell, 51 runs: 26 to 202 s each on 8 vCPUs (AMD EPYC, Intel Xeon).", "HSE06 band edges, in the primitive cell (4 atoms): 8 s on 32 vCPUs (AMD EPYC).", "r²SCAN band edges, in the primitive cell, 2 runs (4 atoms): 6 to 10 s each on 32 vCPUs (AMD EPYC).", "HSE06 relaxation, in the main cell, 39 runs: 5 to 16 s each on one H100.", "r²SCAN relaxation, in the large cell: 29 s on 32 vCPUs (AMD EPYC).", "r²SCAN relaxation, in the large cell, 4 runs: 5 to 8 s each on one H100.", "PBE0 relaxation, in the main cell, 5 runs: 4 to 7 s each on one H100.", "PBE0 band edges, in the primitive cell (4 atoms): 9 s on 32 vCPUs (AMD EPYC)."]}